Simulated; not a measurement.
{"formula": "VRh4Ge2", "space_group": "R-3m", "property": "magnetocrystalline anisotropy and orbital moments", "method": {"name": "r²SCAN with spin–orbit coupling, in the projected form, by second variation, summed by tetrahedra", "program": "dft", "known_error": "On 20 ferromagnetic metals in our tests, given their measured structures and orders, it had the measured easy direction for 16 and the anisotropy constant within a factor of two for 10, but another order can reverse its sign. r²SCAN has no unique form for spins that can tilt. On 60 random magnets with small cells, in the DFT code but with smearing, older PAW data and coarser k-meshes, the spin–orbit part in its multicollinear form, which we trust less, differed from the projected form's by a median of 21%, and had the other sign for 6. In the projected form, second variation came within 10% of self-consistent runs for 56 of the 58 of those that had both."}, "notes": ["The anisotropy is for 0 K, and includes the dipolar energy. We haven't tested the orbital moments against measurements.", "An element's sites are numbered as they come in the structure.", "The remaining notes are on the crystal's structure and ground state.", "r²SCAN can give a metal moments that are too large, or that the real one lacks, and can choose the wrong order."], "structure": {"cell": {"a": 4.168, "c": 20.425}, "sites": [["V", "3a", 0, 0, 0], ["Rh", "6c", 0, 0, 0.124], ["Rh", "6c", 0, 0, 0.3739], ["Ge", "6c", 0, 0, 0.2455]], "relaxed_in": "r²SCAN", "starting_structure": "a calculated one from the Alexandria database"}, "values": {"anisotropy_constant_MJ_per_m3": 0.052, "anisotropy_energy_meV_per_magnetic_atom": 0.033, "easy_axis": "[0.50 1 −0.26]", "hard_axis": "[0.50 1 0.12]", "direction_is_clear_of_the_k_point_error": true, "orbital_moments_μB": {"spins along [0.50 1 −0.26]": {"V": 0.0, "Rh2": 0.002}, "spins along a": {"V": -0.012, "Rh2": 0.003}}}, "ground_state": {"method": "r²SCAN", "program": "dft", "energy_above_hull_meV_per_atom": 36, "magnetic_order": "antiferromagnetic"}, "notes_on_the_results": {"notes": ["In the calculated order, spins are opposed in 2/3 of the V–V pairs at 4.17 Å. The real crystal's pattern can be another.", "Spin–orbit coupling is added to the collinear state by second variation. In r²SCAN the spin moments within atomic spheres are V ±1.13 μB.", "The easiest direction is [0.50 1 −0.26]. Spins along a cost 0.0332 meV per magnetic atom more, and along [0.50 1 0.12], the hardest, 0.1010. The barrier between the first two is K = 0.052 MJ/m³, to within about 0.004 from the k-points and how they are summed. The order has less symmetry than the crystal, and this is for the domain whose spins are reversed by the shortest step along [110] and kept by that along a.", "In meV per magnetic atom, the energy along a less that along [0.50 1 −0.26] is made of +0.0336 from spin–orbit coupling in second variation with smearing, +0.0024 from removing the smearing and −0.0029 from the dipolar fields between the atoms (without a sample's shape). Half the change in each element's spin–orbit energy is V −0.0476, Rh +0.0776, Ge +0.0029. That splits what two elements cause together equally between them, and would add up to the first part if second order were exact.", "Orbital moments are means over a site's atoms, projected on orthogonalised (Löwdin) atomic orbitals, in second variation, and positive where parallel to the atom's spin.", "The dipolar part is summed over the spin density of the run without spin–orbit coupling. It leaves out each atom's field on itself, taking an atom to be all the points that lie nearest to it. With touching spheres as the atoms, it would be −0.0035 meV per magnetic atom, in place of −0.0029.", "In its projected form, r²SCAN sees the spin density only along the direction that is being tested, so a tilt of the spins away from that direction has no exchange field.", "The finest k-mesh has 1,800 points. The directions' energies are summed on it by tetrahedra, which have no smearing but converge more slowly with the k-mesh. The density, the spin and orbital moments and the elements' shares have a Gaussian smearing of 0.1 eV. The PAW data and the cutoff, of 495 eV, are the defaults of the DFT code."]}, "run_times": {"this_property": ["r²SCAN single point (14 atoms, 225 k-points, spin-polarised): 18 s on 8 vCPUs (Intel Xeon).", "NumPy and SciPy, dipolar sum over the spin density: 3 s on 8 vCPUs (Intel Xeon).", "r²SCAN single point with force-theorem magnetic anisotropy, continued from the converged state (14 atoms, 225 k-points, 1,800-point k-mesh for the non-self-consistent bands, spin-polarised): 5.9 min on 8 vCPUs (Intel Xeon).", "Together these used 50 vCPU-minutes."]}}